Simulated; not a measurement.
{"formula": "YMg6Zn2", "space_group": "P4/mmm", "property": "plasma frequency and Fermi velocity", "method": {"name": "r²SCAN", "program": "The DFT code and BoltzTraP2 26.3.1", "known_error": "In our tests on 28 metals, its plasma frequencies missed the measured ones by 13% in the median and were mostly too high, most of all in the magnets Fe and FeSn, at 1.7 and 2.6 times the measured."}, "notes": ["BoltzTraP2 interpolated the bands from 4720 irreducible k-points. The sums over the Fermi surface are at 300 K, without spin–orbit coupling. The plasma frequency is Drude's, unscreened. All electrons are taken to have one mean free path λ, which isn't calculated. Correlations that make electrons heavier are left out."], "structure": {"cell": {"a": 4.332, "c": 10.362}, "sites": [["Y", "1a", 0, 0, 0], ["Mg", "1b", 0, 0, 0.5], ["Mg", "1d", 0.5, 0.5, 0.5], ["Mg", "4i", 0, 0.5, 0.274], ["Zn", "2h", 0.5, 0.5, 0.1141]], "relaxed_in": "r²SCAN", "starting_structure": "a calculated one from the Alexandria database"}, "values": {"plasma_frequency_eV": 5.87, "rms_fermi_velocity_1e5_m_per_s": 7.27, "resistivity_times_mean_free_path_1e-16_ohm_m2": 11.4, "lowest_plasma_frequency_eV": 5.04, "highest_plasma_frequency_eV": 6.25, "resistivity_times_mean_free_path_along_best_axis_1e-16_ohm_m2": 10.3, "resistivity_times_mean_free_path_along_worst_axis_1e-16_ohm_m2": 14.7}, "ground_state": {"method": "r²SCAN", "program": "dft", "energy_above_hull_meV_per_atom": 36, "magnetic_order": "none"}, "notes_on_the_results": {"notes": ["The plasma frequency is 6.25 eV in the ab plane and 5.04 along c, with a root mean square of 5.87. On their own k-mesh, these sums have 0.54 states per eV and atom at the Fermi level.", "The resistivity times λ is 10.3 × 10⁻¹⁶ Ω m² in the ab plane and 14.7 along c, with a harmonic mean of 11.4."]}, "run_times": {"this_property": ["r²SCAN single point with band energies (9 atoms, 256 k-points, bands at 50 k-points): 15 s on 4 vCPUs (AMD EPYC).", "r²SCAN single point with band energies, 13 runs (9 atoms, 256 k-points): from 6 s (bands at 115 k-points) to 32 s (bands at 1,573 k-points) on 16 vCPUs (AMD EPYC), summing to 3.2 min.", "BoltzTraP2, band interpolation and Boltzmann transport, 5 runs (9 atoms, 9 bands): from 11 s (50 irreducible k-points) to 31 s (1,768 irreducible k-points) on 4 vCPUs (Intel Xeon), summing to 90 s.", "BoltzTraP2, band interpolation and Boltzmann transport (9 atoms, 9 bands, 4,720 irreducible k-points): 2.0 min on 32 vCPUs (AMD EPYC).", "Together these used 2.1 vCPU-hours."]}}